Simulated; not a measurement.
{"formula": "Ca2BiZrO6", "space_group": "R3", "property": "band gap and magnetic moments under pressure", "method": {"name": "r²SCAN, from cells of slightly less and more volume with the shape and atoms relaxed, at 0 K", "program": "dft", "known_error": "In our tests of r²SCAN on nine mostly stiff crystals without moments, the gap's dE/d ln V was on average 1.0 eV from the measured one and its dE/dP 7 meV per GPa, though a soft crystal's error per GPa can be many times that, and those tests say nothing of a magnet's slopes."}, "notes": ["The slopes leave out spin–orbit coupling, which can change them.", "The remaining notes are on the crystal's structure and ground state.", "r²SCAN can choose the wrong magnetic order, or give one to a crystal that really has none."], "caution": "Some of these results are doubtful; see the notes after them.", "structure": {"cell": {"a": 5.75, "c": 14.775}, "sites": [["Ca", "3a", 0, 0, 0], ["Ca", "3a", 0, 0, 0.4982], ["Bi", "3a", 0, 0, 0.2203], ["Zr", "3a", 0, 0, 0.7187], ["O", "9b", 0.0596, 0.7178, 0.7833], ["O", "9b", 0.0677, 0.3693, 0.2874]], "relaxed_in": "r²SCAN", "starting_structure": "a calculated one from the Alexandria database"}, "values": {"gap_slope_with_pressure_meV_per_GPa": -0.6, "gap_slope_with_log_volume_eV": 0.07, "least_direct_gap_slope_with_log_volume_eV": -0.12, "log_moment_slope_with_log_volume": 0.22, "hydrostatic_bulk_modulus_GPa": 126}, "ground_state": {"method": "r²SCAN", "program": "dft", "energy_above_hull_meV_per_atom": 67, "band_gap_eV": 0.33, "band_gap_with_spin_orbit_eV": 0.33, "magnetic_order": "antiferromagnetic"}, "notes_on_the_results": {"notes": ["With 1% less and more volume (steps of 0.01 in ln V), and the shape and atoms relaxed, in the same magnetic order, the pressure changes by +1.29 and −1.24 GPa, which is a bulk modulus of 126 GPa. Each 1% of volume changes a by 0.23% and c by 0.55%.", "The r²SCAN gap changes by 0 meV when squeezed and by +1 meV when stretched, so dE/d ln V is 0.07 eV and dE/dP is −0.6 meV per GPa.", "The least direct gap changes by +1 meV when squeezed and by −1 meV when stretched, so its dE/d ln V is −0.12 eV and its dE/dP is 1.0 meV per GPa.", "The integral of the spin density's size, which is 0.09 μB per atom, changes by −0.20% when squeezed and by +0.25% when stretched, so d ln m/d ln V is 0.22.", "A slope of under 1 eV in the volume is within the method's error, so even its sign is unsure.", "The remaining notes are on the crystal's structure and ground state.", "In r²SCAN, a gap as narrow as this crystal's is often half the real one, or less.", "By the formula's charges, its Bi has a partly filled s shell, so in the real crystal those ions may split into two valences, and have no moments. In our tests the lowest forms of BaBiO₃, SrBiO₃ and BiO₂ had two Bi sites and no moments."]}, "run_times": {"this_property": ["r²SCAN relaxation in a fixed cell, 5 runs (20 atoms, 196 k-points, spin-polarised): from 22 s (1 step) to 47 s (6 steps) on 16 vCPUs (AMD EPYC), summing to 3.1 min.", "r²SCAN single point with band energies, 3 runs (20 atoms, 196 k-points, bands at 27 k-points, spin-polarised): 21 to 25 s each on 16 vCPUs (AMD EPYC), summing to 70 s.", "Together these used 68 vCPU-minutes."]}}